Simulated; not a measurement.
{"series": "Capture at the levels of W_i in monoclinic HfO₂", "what_changes": "the charge", "about": "These values are gathered from the members' own records, and the series may have further members that aren't given here. A pair of members is compared in the methods that have both. The methods disagree on it if two put it in opposite orders, each by more than any stated margin, and it's otherwise too close to tell if one is within that margin. Signs are counted likewise. A percentage is null where the mean size is within the margin. Agreement between methods doesn't show that they're right.", "quantities": [{"quantity": "the level above the valence band, in eV", "methods_and_checks": ["DFT, in supercells of 120 to 224 sites, with the screened hybrid HSE06, r²SCAN with 1/ε∞ of exact exchange (DD-r²SCAN), the middle-range hybrid HISS and plain r²SCAN. Each has its own band edges and its own curves, along the line between the two charges' minima. A small v is a vacancy. HSE06's levels passed their lab check, missing 55 measured ones, mostly in Si, Ge and GaN, by 0.13 eV on average (10% of the gap), while HISS's and r²SCAN's failed it. HSE06's differences within a host missed by 0.14 eV, nearly their own mean size, its only three in oxides were about 0.4 eV too shallow, and no gate oxide or silicon nitride was checked."], "members": [{"member": "(+6/+5)", "note": "Its own record has further notes.", "HSE06": 0.96, "DD-r²SCAN": 1.29, "HISS": 1.28, "r²SCAN": 0.36}, {"member": "(+5/+4)", "note": "Its own record has further notes.", "HSE06": 1.86, "DD-r²SCAN": 2.32, "HISS": 2.35, "r²SCAN": 1.23}, {"member": "(+4/+3)", "note": "Its own record has further notes.", "HSE06": 2.37, "DD-r²SCAN": 2.74, "HISS": 2.89, "r²SCAN": 1.63}, {"member": "(+3/+2)", "HSE06": 3.17, "DD-r²SCAN": 3.69, "HISS": 3.84, "r²SCAN": 2.41}, {"member": "(+2/+1)", "note": "Its own record has further notes.", "HSE06": 3.89, "DD-r²SCAN": 4.29, "HISS": 4.51, "r²SCAN": 3.09}, {"member": "(+1/0)", "note": "Its own record has further notes.", "HSE06": 4.46, "DD-r²SCAN": 5.05, "HISS": 5.27, "r²SCAN": 3.65}, {"member": "(0/-1)", "note": "Its own record has further notes.", "HSE06": 5.07, "DD-r²SCAN": 5.53, "HISS": 5.81, "r²SCAN": 4.19}, {"member": "(-1/-2)", "note": "Its own record has further notes.", "HSE06": 5.11, "DD-r²SCAN": 5.67, "HISS": 5.89, "r²SCAN": 4.33}, {"member": "(-3/-4)", "note": "-3 is never the stable charge. It's outside the gap in r²SCAN.", "HSE06": 5.37, "DD-r²SCAN": 5.94, "HISS": 6.13, "r²SCAN": 4.63}], "agreement": {"margin": 0.03, "all methods": {"on_each_member's_sign": {"agree": 9, "disagree": 0}, "on_each_pair's_order": {"agree": 36, "disagree": 0}}, "DD-r²SCAN against HSE06": {"on_each_member's_sign": {"agree": 9, "disagree": 0}, "on_each_pair's_order": {"agree": 36, "disagree": 0}, "mean_difference": 0.473, "mean_absolute_difference_as_percent_of_the_mean_size": 13.2, "mean_absolute_difference_in_changes_between_members_as_percent_of_their_mean_size": 5.9}, "HISS against HSE06": {"on_each_member's_sign": {"agree": 9, "disagree": 0}, "on_each_pair's_order": {"agree": 36, "disagree": 0}, "mean_difference": 0.634, "mean_absolute_difference_as_percent_of_the_mean_size": 17.7, "mean_absolute_difference_in_changes_between_members_as_percent_of_their_mean_size": 10.1}, "r²SCAN against HSE06": {"on_each_member's_sign": {"agree": 9, "disagree": 0}, "on_each_pair's_order": {"agree": 36, "disagree": 0}, "mean_difference": -0.749, "mean_absolute_difference_as_percent_of_the_mean_size": 20.9, "mean_absolute_difference_in_changes_between_members_as_percent_of_their_mean_size": 5.3}}}, {"quantity": "the mean of the two charges' relaxation energies, in eV", "methods_and_checks": ["DFT, in supercells of 120 to 224 sites, with the screened hybrid HSE06, r²SCAN with 1/ε∞ of exact exchange (DD-r²SCAN), the middle-range hybrid HISS and plain r²SCAN. Each has its own band edges and its own curves, along the line between the two charges' minima. A small v is a vacancy. These missed their lab check: 20 in HSE06, mostly in GaN, were too large by 0.17 eV on average (53% of their mean), as an offset and not a factor, though changes within a host were good to 28%."], "members": [{"member": "(+6/+5)", "note": "Its own record has further notes.", "HSE06": 0.94, "DD-r²SCAN": 0.98, "r²SCAN": 0.86}, {"member": "(+5/+4)", "note": "Its own record has further notes.", "HSE06": 0.84, "DD-r²SCAN": 0.87, "HISS": 0.91, "r²SCAN": 0.78}, {"member": "(+4/+3)", "note": "Its own record has further notes.", "HSE06": 0.98, "HISS": 1.04, "r²SCAN": 0.93}, {"member": "(+3/+2)", "HSE06": 0.86, "DD-r²SCAN": 0.89, "HISS": 0.92}, {"member": "(+2/+1)", "note": "Its own record has further notes.", "HSE06": 1.34, "HISS": 1.41, "r²SCAN": 1.26}, {"member": "(+1/0)", "note": "Its own record has further notes.", "HSE06": 0.86, "HISS": 0.89}, {"member": "(0/-1)", "note": "Its own record has further notes. HSE06's, DD-r²SCAN's, HISS's and r²SCAN's rest on an extended curve.", "DD-r²SCAN": 1.33, "HISS": 1.4}, {"member": "(-1/-2)", "note": "Its own record has further notes.", "HSE06": 0.87, "DD-r²SCAN": 0.91, "HISS": 0.93, "r²SCAN": 0.79}, {"member": "(-3/-4)", "note": "-3 is never the stable charge.", "HSE06": 0.98, "DD-r²SCAN": 1.04, "HISS": 1.07, "r²SCAN": 0.89}]}, {"quantity": "the classical barrier to capturing an electron, in eV, where the level is in the gap and the curves give one under 2.5", "methods_and_checks": ["DFT, in supercells of 120 to 224 sites, with the screened hybrid HSE06, r²SCAN with 1/ε∞ of exact exchange (DD-r²SCAN), the middle-range hybrid HISS and plain r²SCAN. Each has its own band edges and its own curves, along the line between the two charges' minima. A small v is a vacancy. These missed their lab check: half of 16 in HSE06 were 0.12 to 2.3 eV where the measured activation energy is under 0.09, so a high one doesn't show that the real capture is slow."], "members": [{"member": "(+6/+5)", "note": "Its own record has further notes. HSE06's is over 2.5."}, {"member": "(+5/+4)", "note": "Its own record has further notes. HSE06's is over 2.5."}, {"member": "(+4/+3)", "note": "Its own record has further notes. r²SCAN's rests on an extended curve."}, {"member": "(+3/+2)"}, {"member": "(+2/+1)", "note": "Its own record has further notes. r²SCAN's rests on an extended curve.", "HSE06": 0.09, "r²SCAN": 0.01}, {"member": "(+1/0)", "note": "Its own record has further notes.", "HSE06": 0.07, "HISS": 0.07, "r²SCAN": 0.01}, {"member": "(0/-1)", "note": "Its own record has further notes. HSE06's, DD-r²SCAN's and r²SCAN's rest on an extended curve.", "DD-r²SCAN": 0.08}, {"member": "(-1/-2)", "note": "Its own record has further notes.", "HSE06": 0.05, "DD-r²SCAN": 0.01, "HISS": 0.05}, {"member": "(-3/-4)", "note": "-3 is never the stable charge."}]}, {"quantity": "the classical barrier to capturing a hole, in eV, where the level is in the gap and the curves give one under 2.5", "methods_and_checks": ["DFT, in supercells of 120 to 224 sites, with the screened hybrid HSE06, r²SCAN with 1/ε∞ of exact exchange (DD-r²SCAN), the middle-range hybrid HISS and plain r²SCAN. Each has its own band edges and its own curves, along the line between the two charges' minima. A small v is a vacancy. These missed their lab check: half of 16 in HSE06 were 0.12 to 2.3 eV where the measured activation energy is under 0.09, so a high one doesn't show that the real capture is slow."], "members": [{"member": "(+6/+5)", "note": "Its own record has further notes.", "HSE06": 0.0, "DD-r²SCAN": 0.03, "HISS": 0.02, "r²SCAN": 0.07}, {"member": "(+5/+4)", "note": "Its own record has further notes.", "r²SCAN": 0.07}, {"member": "(+4/+3)", "note": "Its own record has further notes."}, {"member": "(+3/+2)", "note": "HSE06's, DD-r²SCAN's and HISS's rest on an extended curve."}, {"member": "(+2/+1)", "note": "Its own record has further notes. HSE06's is not found, as the level stops moving."}, {"member": "(+1/0)", "note": "Its own record has further notes. HSE06's is over 2.5."}, {"member": "(0/-1)", "note": "Its own record has further notes. HSE06's is over 2.5."}, {"member": "(-1/-2)", "note": "Its own record has further notes. HSE06's is over 2.5."}, {"member": "(-3/-4)", "note": "-3 is never the stable charge. HSE06's is over 2.5."}]}]}